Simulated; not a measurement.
{"formula": "HoCo2Si2", "space_group": "I4/mmm", "property": "relaxed structure and formation energy", "method": {"name": "r²SCAN", "program": "our DFT code", "known_error": "On compounds of trivalent lanthanides with 4f in the core in our tests, it missed measured volumes by 1.5% and five formation enthalpies by 0.1 eV per atom on average. Its competing phases and elements may have used one too. Put on one zero, their energies agreed within 0.13 meV per atom in nine of ten, but about one magnetic run in fifty ended in another state."}, "notes": ["A learned potential took the relaxation's first steps, and DFT finished it. No distortion of lower symmetry was looked for, except any that an order of spins or orbitals brings, so the crystal may be unstable against one.", "The hull is built from a list of measured and predicted phases of these elements, in the same method. Most of those were relaxed by a learned potential and then loosely by DFT, which in a few left the potential's cell as it was.", "The states at the Fermi level are averaged over about 0.1 eV.", "The formation energy is relative to hcp Ho (taken without spin, though weak 5d moments would lower it by about 20 meV per atom), ferromagnetic fcc Co (lower in r²SCAN than its usual form) and diamond Si.", "Our list of phases has no other structure of this formula, so none was compared.", "Ho is calculated as trivalent, with its 4f electrons held in the core, so their moment and levels are left out. Its PAW file is pslibrary's, regenerated with an added f projector that was set by agreement with VASP.", "Holding 4f in the core leaves false steps in formation energy from one lanthanide to the next. The energy above the hull mostly cancels these steps. r²SCAN puts the magnetic metals Cr, Fe and Co too low in energy beside many of their compounds, so one that has been made can seem unstable, most of all where that element is among its competing phases. In our tests, the formation energies of CoSb, Co₂P, Zr₂Co, HfCo₂, FeGe, FeSi and Cr₃Si lay about 0.1 to 0.2 eV per atom above measured ones, but those of Pt's alloys with Cr or Fe (CrPt₃, FePt, FePt₃ and Fe₃Pt) lay about as far below. A frozen 4f shell overstates the lanthanides' contraction. In our r²SCAN tests against measured cells, insulators' volumes were typically 2% too large with Pr or Nd and 1 to 2% too small with Dy to Tm, against 0.5% too large with Y, La or Lu."], "values": {"formation_energy_eV_per_atom": -0.777, "energy_above_hull_meV_per_atom": 0, "band_gap_eV": 0.0, "states_at_fermi_level_per_eV_per_atom": 0.42, "unenhanced_sommerfeld_coefficient_mJ_per_K2_per_mol_of_atoms": 0.98, "density_g_per_cm3": 7.9, "volume_Å3_per_atom": 14.25, "magnetic_order_without_4f_moments": "none", "dimensions_of_bonding": 3, "is_polar": false, "nearest_neighbours_Å": {"Co–Si": 2.25, "Ho–Si": 2.99}, "neighbours": {"Ho": "8 Si at 2.99 Å and 8 Co at 3.09 Å", "Co": "4 Si at 2.25 Å, 4 Co at 2.71 Å and 4 Ho at 3.09 Å", "Si": "4 Co at 2.25 Å, 1 Si at 2.49 Å and 4 Ho at 2.99 Å"}, "shortest_distances_of_other_pairs_Å": {"Ho–Ho": 3.84}, "lowest_mixture_of_other_formulas": [{"formula": "HoCo3Si2", "space_group": "Imma", "share_of_atoms": 0.6, "formation_energy_eV_per_atom": -0.63, "structure_is_by_analogy": true}, {"formula": "HoCoSi2", "space_group": "Cmcm", "share_of_atoms": 0.4, "formation_energy_eV_per_atom": -0.761, "structure_is_from": "the Materials Project"}], "energy_above_that_mixture_meV_per_atom": -95}, "structure": {"cell": {"a": 3.836, "c": 9.68}, "sites": [["Ho", "2a", 0, 0, 0], ["Co", "4d", 0, 0.5, 0.25], ["Si", "4e", 0, 0, 0.3713]], "relaxed_in": "r²SCAN", "before_relaxation": {"source": "a calculated one from the Materials Project", "space_group": "I4/mmm", "cell": {"a": 3.841, "c": 9.667}, "sites": [["Ho", "2a", 0, 0, 0], ["Co", "4d", 0, 0.5, 0.25], ["Si", "4e", 0, 0, 0.3714]]}}, "measured": ["The measured magnetic order of its Ho atoms is antiferromagnetic, in ferromagnetic layers of alternating direction, at 4.2 K, by neutron diffraction, on a powder (Leciejewicz et al., Solid State Communications, 1983). The calculation holds the 4f electrons of Ho in the core, and so leaves out their moments.", "The measured Néel temperature of its Ho atoms is 13 ± 1 K, from the magnetic susceptibility, on a polycrystal (Nguyen et al., Solid State Communications, 1983). The calculation holds the 4f electrons of Ho in the core, and so leaves out their moments.", "The measured direction of the moments of its Ho atoms is along c, at 4.2 K, by neutron diffraction, on a polycrystal (Nguyen et al., Solid State Communications, 1983). The calculation holds the 4f electrons of Ho in the core, and so leaves out their moments.", "A real order can be non-collinear, or repeat over a longer distance than any of the few arrangements that are calculated."], "notes_on_the_results": {"notes": ["The relaxed crystal is itself among the listed phases, one from the Materials Project, and the Materials Project or the COD lists a sample in its space group.", "No lower state came from starting with parallel or opposed spins."]}, "run_times": {"relaxation_and_ground_state": ["The learned potential PET-OMat, first guess at the structure, which DFT may not use (5 atoms): 12 s on 4 vCPUs (Intel Xeon).", "Our DFT code, r²SCAN single point, 11 runs: from 8 s (5 atoms, 147 k-points, spin-polarised) to 25 s (10 atoms, 256 k-points, spin-polarised, light settings) on 4 vCPUs (AMD EPYC), summing to 2.4 min.", "Our DFT code, r²SCAN relaxation (5 atoms, 512 k-points, 6 steps): 10 s on 4 vCPUs (AMD EPYC).", "Our DFT code, r²SCAN single point with band energies (5 atoms, 600 k-points, bands at 284 k-points): 14 s on 4 vCPUs (AMD EPYC).", "Together these used 12 vCPU-minutes."]}}